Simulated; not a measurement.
{"formula": "Y4GaCBi", "space_group": "Cmcm", "property": "plasma frequency and Fermi velocity", "method": {"name": "r²SCAN", "program": "The DFT code and BoltzTraP2 26.3.1", "known_error": "In our tests on 28 metals, its plasma frequencies missed the measured ones by 13% in the median and were mostly too high, most of all in the magnets Fe and FeSn, at 1.7 and 2.6 times the measured."}, "notes": ["BoltzTraP2 interpolated the bands from 688 irreducible k-points. The sums over the Fermi surface are at 300 K, without spin–orbit coupling. The plasma frequency is Drude's, unscreened. All electrons are taken to have one mean free path λ, which isn't calculated. Correlations that make electrons heavier are left out."], "caution": "Some of these results are doubtful; see the notes after them.", "structure": {"cell": {"a": 6.749, "b": 15.71, "c": 6.756}, "sites": [["Y", "4c", 0, 0.082, 0.25], ["Y", "4c", 0, 0.406, 0.25], ["Y", "8d", 0.25, 0.25, 0], ["Ga", "4c", 0, 0.8841, 0.25], ["C", "4c", 0, 0.2502, 0.25], ["Bi", "4c", 0, 0.606, 0.25]], "relaxed_in": "r²SCAN", "starting_structure": "a calculated one from the Alexandria database"}, "values": {"plasma_frequency_eV": 1.28, "rms_fermi_velocity_1e5_m_per_s": 3.78, "resistivity_times_mean_free_path_1e-16_ohm_m2": 120, "lowest_plasma_frequency_eV": 1.07, "highest_plasma_frequency_eV": 1.59, "resistivity_times_mean_free_path_along_best_axis_1e-16_ohm_m2": 90.6, "resistivity_times_mean_free_path_along_worst_axis_1e-16_ohm_m2": 148}, "ground_state": {"method": "r²SCAN", "program": "dft", "energy_above_hull_meV_per_atom": 27, "magnetic_order": "none"}, "notes_on_the_results": {"notes": ["The plasma frequency is 1.59 eV along b, 1.12 along a and 1.07 along c, with a root mean square of 1.28. On their own k-mesh, these sums have 0.11 states per eV and atom at the Fermi level.", "The resistivity times λ is 90.6 × 10⁻¹⁶ Ω m² along b, 139 along a and 148 along c, with a harmonic mean of 120.", "In this method it has few carriers, whose number rests on a slight overlap of the bands, so these figures are only rough."]}, "run_times": {"this_property": ["r²SCAN single point with band energies, 7 runs (14 atoms, 144 k-points): from 11 s (bands at 42 k-points) to 37 s (bands at 688 k-points) on 16 vCPUs, summing to 2.7 min.", "BoltzTraP2, band interpolation and Boltzmann transport, 4 runs (14 atoms, 6 bands): from 2 s (42 irreducible k-points) to 4 s (688 irreducible k-points) on 4 vCPUs (AMD EPYC), summing to 12 s.", "Together these used 45 vCPU-minutes."]}}